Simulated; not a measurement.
{"formula": "GaAs", "space_group": "F-43m", "property": "point defect", "of": {"defect": "Bi on Ga's site"}, "method": {"name": "r²SCAN supercell at one k-point, searched from several starting structures in PBEsol, corrected for its size, and set against HSE06's band edges, with the energies of the states that are stable or nearly so from a larger supercell of 128 atoms", "program": "VASP 6.6.1, with our DFT code for the band edges and the permittivity, and pydefect 0.10.1 for the correction", "known_error": "This sort of defect wasn't checked systematically, but donors' levels deeper than 0.1 eV were 0.4 eV from measured ones on average, and anion vacancies' 0.6 eV; formation energies were 0.5 eV off for Schottky and Frenkel pairs, nearly all in halides, and a like calculation of neutral oxygen vacancies was 0.8 eV off; those tests had no larger supercell."}, "notes": ["Charges from +2 to 0 were calculated, in a supercell of 54 atoms whose images lie 12.0 Å apart. There, at one mean-value k-point, away from Γ, VASP relaxed ten defect structures with PBEsol, and then, with r²SCAN, the best at each charge that the defect held. A relaxation stops, often at its first step in the second functional, once it is predicted to gain under 4 meV more in the first or 8 meV in the second, and that gain is counted. One that runs out of steps may have up to 50 meV left. The size correction (after Kumagai and Oba) uses a static permittivity of 13.6.", "Only the nearest neighbours are listed, so longer bonds may be left out."], "structure": {"cell": {"a": 5.666}, "sites": [["Ga", "4a", 0, 0, 0], ["As", "4c", 0.25, 0.25, 0.25]], "relaxed_in": "r²SCAN", "starting_structure": "a measured one from the Crystallography Open Database"}, "values": {"host_band_gap_eV": 1.35, "stable_charges": [2, 1, 0], "further_charges_may_be_stable": true, "transition_levels": [{"charges": "+2/+1", "above_valence_band_eV": 0.22, "below_conduction_band_eV": 1.13}, {"charges": "+1/0", "above_valence_band_eV": 0.74, "below_conduction_band_eV": 0.61}], "formation_energy_with_fermi_level_at_valence_band_top_eV": {"+2": 0.85, "+1": 1.07, "0": 1.81}, "formation_energy_with_fermi_level_in_mid_gap_eV": 1.75, "growth_for_these_energies": {"favours_the_defect": "most", "chemical_potentials_from_elements_at_0_K_eV": {"Bi": -0.07, "Ga": -0.91}, "in_equilibrium_with": ["solid BiAs (structure by analogy)"]}, "unpaired_electrons": {"+2": 0, "+1": 1, "0": 0}, "capture_of_a_carrier": {"charge_before": 0, "captures": "hole", "zero_phonon_line_eV": 0.74, "relaxation_energy_eV": 0.19, "mean_phonon_energy_meV": 23, "huang_rhys_factor": 8.4, "classical_barrier_to_nonradiative_capture_eV": 0.39, "emission_peak_if_radiative_eV": 0.55, "emission_width_at_300_K_eV": 0.24}}, "ground_state": {"method": "r²SCAN", "program": "our DFT code", "energy_above_hull_meV_per_atom": 0, "magnetic_order": "none"}, "notes_on_the_results": {"notes": ["Aligned by the mean electrostatic potential, HSE06's valence-band top lies 0.16 eV below r²SCAN's, and its conduction-band bottom 0.25 eV above r²SCAN's, whose gap is 0.94 eV with the supercell's settings. Unless it is said below, a deep level stays put while those edges move, so its depth changes by that edge's shift.", "With r²SCAN, VASP also relaxed the states that are stable or nearly so in a larger supercell, of 128 atoms whose images lie 16.0 Å apart, and corrected them likewise. That changed their energies by 0.00 eV at +2, −0.08 eV at +1 and −0.16 eV at 0. The results include those changes, while the structures, the relaxation that follows a capture and any other state's energy are the first cell's. Counting from the valence-band top, the first cell alone gave (+2/+1) at 0.30 eV; (+1/0) at 0.82 eV.", "At a charge of +2, it has 4 As at 2.70 Å, where Ga had 4 As at 2.45 Å. At a charge of +1, with one unpaired electron and 80% of the atoms' spin on four As, it has 4 As at 2.73 Å, where Ga had 4 As at 2.45 Å. At a charge of 0, it has 4 As at 2.75 to 2.78 Å, where Ga had 4 As at 2.45 Å.", "At a charge of 0 the defect can capture a hole from the valence-band top, which frees 0.74 eV. The atoms then move, by 5.0 amu^½ Å in mass-weighted distance, and give 0.19 eV to phonons, so the emission peaks at 0.55 eV. Of that relaxation, 0.03 eV is the correction for the cell's size, mostly for the ions' polarisation beyond it. The motion and its forces are only those within the cell. By the forces that set off that motion, the phonons' mean energy is 23 meV, and so the Huang–Rhys factor is 8.4. That makes the band 0.16 eV wide at half its height in the cold, and 0.24 eV at 300 K. The two states' parabolas cross 0.39 eV up, which is the classical barrier to capture without light. Any error in HSE06's gap passes into these energies. Stiff modes rule the phonons' mean energy, so the Huang–Rhys factor is a lower bound. In our tests in GaN, this method's emission peaks were 0.15 to 0.9 eV too low.", "Spin–orbit coupling is left out, and could move a level in the 6p shell of Bi by half an eV or more, though hardly one in its 6s shell. No run was made at a negative charge, since the search stops where PBEsol shows no level of the defect's own for more electrons, so such a state isn't ruled out. That near the valence-band top, and at so high a charge, (+2/+1) may not lie in the gap at all, given the error of the correction for the cell's size.", "The functionals r²SCAN, HSE06 and DD-RSH-CAM agree that this defect can turn positive (a donor level), and that it is stable at a charge of +2, +1 and 0. A level counts here however deep it is, and needn't dope the crystal. Further charges may be stable in each. Of the levels that can be compared, (+2/+1) differs most: r²SCAN, HSE06 and DD-RSH-CAM put it 16%, 32% and 29% of the way up their gaps, and differ by 16% of the gap. These results aren't independent: each hybrid starts from r²SCAN's structures and spins and tries no other charge, and r²SCAN takes HSE06's band edges.", "Across a series of dopants on Ga's site in this crystal, r²SCAN, HSE06 and DD-RSH-CAM mostly agree on the trend of the levels that all three give as values. Among 19 dopants, 142 pairs of those levels have the same charges and lie at least 5% of the gap apart in some functional, and all three put 128 of these pairs in the same order. That leaves out any level that one of them doesn't settle, on which they may agree less. On whether a dopant can turn positive, negative, both or neither anywhere in the gap, they agree for 26 of the 29 whose stable charges all three give.", "The remaining notes are on the crystal's structure and ground state.", "At its size, the gap in r²SCAN is typically 20 to 40% too narrow, by our tests, and can be under half the real one."]}, "run_times": {"this_property": ["Our DFT code, r²SCAN single point (2 atoms, 6×6×6 k-mesh): 3 s on 4 vCPUs (AMD EPYC).", "Our DFT code, HSE06 single point with band energies (2 atoms, 7×7×7 k-mesh, bands at 1 k-point): 8 s on 16 vCPUs (AMD EPYC).", "Our DFT code, r²SCAN single point with band energies (2 atoms, 7×7×7 k-mesh, bands at 4 k-points): 4 s on 4 vCPUs (AMD EPYC).", "Our DFT code, r²SCAN DFPT Γ-point phonons, permittivity and Born charges with their ground state (2 atoms, 8×8×8 k-mesh, further k-points of its own for the field's response): 16 s on 4 vCPUs (Intel Xeon).", "pydefect, finite-size charge corrections, 12 runs: 2 to 3 s each on 4 vCPUs, summing to 30 s.", "Its runs, timed or not, include those on the perfect crystal, and any on an element, but not those behind its hull of competing phases."]}}